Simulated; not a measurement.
{"formula": "AuPO4", "space_group": "C2/c", "property": "spin–orbit splittings at the band edges", "method": {"name": "r²SCAN with spin–orbit coupling", "program": "dft", "known_error": "In our tests on 11 semiconductors with no atom heavier than tellurium, r²SCAN's split-off energies were typically 5% under the measured ones (in Carrier and Wei, arXiv:cond-mat/0403409), while its gaps are usually too narrow, and its spin splittings have had only one test against measurement (Sakano et al., arXiv:1205.3005)."}, "notes": ["The bands, and so the gap, were made self-consistent with spin–orbit coupling, with no atom moved.", "The crystal has an inversion, which with time reversal keeps every level twofold, so no band's spins are split.", "Coordinates of k are in the reciprocal axes of the conventional cell.", "The remaining notes are on the crystal's structure and ground state.", "In our tests on compounds of Rh, Ir, Pd, Pt or Au with oxygen or a halogen, the gap in r²SCAN was typically 30 to 50% narrower than HSE06's, which may itself be too wide."], "values": {"r²SCAN_gap_without_the_coupling_eV": 2.23, "r²SCAN_gap_with_the_coupling_eV": 2.27, "valence_top_at": "Γ", "conduction_bottom_at": "zone-boundary point k = (1, 0, 0)", "valence_spin_splitting_meV": 0, "valence_spin_splitting_coefficient_α_eV_Å": 0, "conduction_spin_splitting_meV": 0, "conduction_spin_splitting_coefficient_α_eV_Å": 0}, "structure": {"cell": {"a": 7.725, "b": 5.753, "c": 7.726, "beta": 97.77}, "sites": [["Au", "4c", 0.25, 0.25, 0], ["P", "4e", 0, 0.0757, 0.25], ["O", "8f", 0.0204, 0.2264, 0.0882], ["O", "8f", 0.1694, 0.0686, 0.7859]], "relaxed_in": "r²SCAN", "starting_structure": "a calculated one from the Materials Project"}, "ground_state": {"method": "r²SCAN", "program": "dft", "energy_above_hull_meV_per_atom": 0, "magnetic_order": "none"}, "notes_on_the_results": {"notes": ["Without the coupling, neither edge is a threefold level that lies clear of the other bands, so no split-off energy is given."]}, "run_times": {"this_property": ["r²SCAN+SOC single point with band energies (12 atoms, 63 k-points, with a search for the band edges): 93 s on 16 vCPUs (AMD EPYC)."]}}